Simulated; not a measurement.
{"formula": "CaMoO4", "space_group": "I4_1/a", "property": "the electronic and static permittivities, Born charges and optical vibrations at Γ", "method": {"name": "the dielectric response, starting from the crystal as relaxed in PBE", "program": "our DFT code", "run_in": "PBE", "as_run": ["Our DFT code calculated the response to a field and the vibrations at Γ by perturbation theory in PBE, for the relaxed crystal."], "by_quantity": ["birefringence: PBE, of the electrons alone, at long wavelengths; in size", "refractive index: PBE, of the electrons alone, at long wavelengths"], "in_general": "Perturbation theory gives the electronic permittivity and, except in most magnets, the Born charges. Where it can't take the ground state's functional, another stands in. Harmonic vibrations give the ions' part. Against measurements, r²SCAN's electronic permittivity was typically 5% off (HSE06's 2%), at worst 31% high or 66% low, and the top frequency 3%. Across 120 crystals, r²SCAN's static permittivity was typically 4% off below 20, and 21% above. Our DFT code gives the electrons' response and force constants. A repeat uses VASP. Our own scripts take slopes where runs give only forces or Berry phases, impose symmetry and sum rules, find the modes, and apply Gonze and Lee's formulas."}, "notes": ["Our DFT code calculated the response to a field and the vibrations at Γ by perturbation theory in PBE, for the relaxed crystal."], "structure": {"origin_choice": 2, "cell": {"a": 5.282, "c": 11.583}, "sites": [["Ca", "4a", 0, 0.25, 0.125], ["Mo", "4b", 0, 0.25, 0.625], ["O", "16f", 0.1462, 0.0064, 0.7087]], "relaxed_in": "PBE", "starting_structure": "a measured one from the Crystallography Open Database"}, "values": {"electronic_permittivity": 3.87, "static_permittivity": 12.3, "refractive_index": 1.968, "birefringence": 0.003, "lowest_optical_vibration_at_Γ_in_cm⁻¹": 110, "highest_vibration_at_Γ_without_the_longitudinal_shift_in_cm⁻¹": 863, "highest_vibration_at_Γ_with_the_longitudinal_shift_in_cm⁻¹": 883}, "notes_on_the_results": {"notes": ["Electronic permittivity ε∞, with the ions held: 3.87 in the plane of a and b and 3.88 along c, with a mean of 3.87. Well below the gap and above the vibrations, the mean gives a refractive index of 1.968, and the birefringence is 0.003, with the higher index for a field along c.", "Born charges in e, as means over directions: Ca +2.93, Mo +4.31, O −1.81 (principal values −3.26, −1.17 and −1.00).", "Static permittivity, with the ions free and the cell held: 13.1 in the plane of a and b and 10.7 along c, with a mean of 12.3. Of the 8.41 that the ions add to the mean, 4.48 comes from the vibration at 176 cm⁻¹ (kinetic energy 78% Ca and 12% Mo), 1.02 from that at 167 cm⁻¹ (74% Ca and 20% Mo) and 0.84 from that at 242 cm⁻¹ (84% O and 11% Mo). The lowest vibration that adds 0.1 or more is at 145 cm⁻¹ (97% O), and adds 0.46. The polar vibrations' mean frequency, weighted by what each adds and taken over inverse squares, is 193 cm⁻¹.", "Optical vibrations at Γ, without the longitudinal shift, run from 110 to 863 cm⁻¹, and number 33. The lowest one's kinetic energy is 73% Mo and 24% O, and the highest one's 100% O. With the field that a long polar wave brings, the highest frequency in any direction is 883 cm⁻¹, and that vibration's kinetic energy is 79% O and 21% Mo."]}, "run_times": {"this_calculation": ["Our DFT code, PBE DFPT Γ-point phonons, permittivity and Born charges with their ground state (12 atoms, 75 k-points): 34 s on 16 vCPUs (Intel Xeon)."]}}